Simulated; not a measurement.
{"step": "CCHCHCC* → CHCHC* + C2*", "face": "η₂-CuAl(001)", "about": "Part of a network of reactions for the thermal atomic layer deposition of CuAl on itself. The slab was cut from the crystal at rev-vdW-DF2's lattice (a = 12.064, b = 4.085, c = 6.914 Å), and is 11.3 Å thick, with its lowest 70% of atoms held and Al and Cu outermost. That cell is monoclinic, with β = 124.9°. In rev-vdW-DF2 it had the lowest surface energy of 43 endings of 6 low-index faces that aren't polar, each in its smallest cell, at chemical potentials midway between those of the film's equilibria with its two neighbouring solids. In rev-vdW-DF2's tests of this slab with Cl, CO and an adatom, a finer k-mesh than the energies' moved an energy of adsorption by up to 0.02 eV (1.6%), a wider cell (where the site was the same) by 0.01 eV (1.1%), and more held layers by 0.05 eV (3.6%), where the percentages are of those energies' mean size. The film is taken to be this form of the crystal, though it may grow in another, or be amorphous.", "method": "Plane-wave PAW DFT in our DFT code. rev-vdW-DF2 made the structures and vibrations, from starts that learned potentials proposed, and r²SCAN+rVV10, optB88-vdW and RPBE are single points on those structures. optB88-vdW is close kin to rev-vdW-DF2, so their agreement shows little, and RPBE has no dispersion, so it binds large fragments too weakly. A star marks what is adsorbed. Each fragment is alone in its cell on a clean face, where a film that grows is crowded and rough. Energies are electronic, with no zero-point energy unless they say so. The slab is Al60Cu55, with its lowest 80 atoms held, in a cell of 1.23 nm² by 27.5 Å, with a dipole correction. Its k-mesh is 2×2 shifted for structures and 3×3 shifted for energies, which are extrapolated from a Gaussian smearing of 0.2 eV. Each energy had a search for lower electronic states. rev-vdW-DF2's also tested for a magnet, and the other methods have spin only where it found one. Wavenumbers are with the slab held still, so by the reduced mass the stretch of a bond to one of its atoms is too low, by up to about half where that atom is much the lighter. Reactants and products are each at their lowest found, and apart, from runs that aren't among those timed here. Atoms count as bonded within 1.22 times the sum of their covalent radii plus 0.1 Å, and hollows of different stacking aren't told apart.", "search": "The learned potential PET-MAD began 18 scans and 40 guesses with the bonds half made, and refined the lowest, which it also tried at 24 other places. Another learned potential climbed from 32 copies of the lowest tops. DFT tried 3 of the lowest paths, and a lower one may exist. Moves between sites and conformers are taken to be faster than the step. One calculator jumped between all these structures, which is the likely cause of any warning on its trajectory's energy.", "known_errors": ["Against 15 barriers of small molecules on Ru, Rh, Ir and NiAl, derived from measurements (three are those of functionals that match molecular beams, one of them RPBE), the mean absolute error was 0.41 eV (46% of the mean size) in rev-vdW-DF2, 0.50 (55%) in r²SCAN+rVV10, 0.35 (39%) in optB88-vdW and 0.16 (18%) in RPBE. On average rev-vdW-DF2 put the 7 from the gas 0.56 eV (77%) too low, the 5 splittings on the surface 0.29 eV (31%) too low and the 3 recombinations 0.28 eV (22%) too high. In rev-vdW-DF2, 29 differences between them of over 0.2 eV (0.87 on average) were 58% off, and 86% had the right sign. So rev-vdW-DF2 missed our pass mark (0.2 eV and 25%, with differences under 50% off and 85% right in sign). RPBE met it. Trends between faces are barely tested. No measured case had a halogen, a precursor or a large ligand, or was on Mo or a silicide.", "A random 162 steps were searched again on PET-MAD alone, about three times as hard and from another seed. In rev-vdW-DF2 its top was over 0.1 eV lower (about 14% of a typical barrier) in 24, and that much higher in 11. Only 10 of the lower ones were converged saddles that lead to the products, and those were at most 0.5 eV lower.", "As a test of the program alone, VASP made r²SCAN+rVV10 single points on the same structures for 1099 steps of smaller fragments without spin. Its barriers differed from our DFT code's by a mean 0.004 eV (0.6% of their mean size), and by at most 0.03."], "outcome": "The top is a saddle that was converged on DFT's forces, with a negative curvature along its mode. DFT relaxations from its two sides gave the structures before and after it. Those could stop at 0.05 eV/Å, so either may be a shelf and no true minimum.", "top_above_the_reactants_eV": {"rev-vdW-DF2": 1.68, "r²SCAN+rVV10": 1.72, "optB88-vdW": 1.76, "RPBE": 2.07, "range": "0.39 eV, 22% of their mean size (0.08 eV without RPBE)"}, "reaction_energy_eV": {"rev-vdW-DF2": 1.23, "r²SCAN+rVV10": 1.22, "optB88-vdW": 1.21, "RPBE": 1.42, "range": "0.21 eV, 17% of their mean size (0.02 eV without RPBE)", "signs": "agree"}, "rates": {"about": "By transition-state theory, at kT/h over the highest in free energy of the top and the two sides, with no tunnelling, diffusion or count of equivalent paths. Where two fragments meet, a constant is per site, and is to be multiplied by both coverages. The adsorbate's atoms vibrate harmonically on a rigid slab, with imaginary modes and those under 50 cm⁻¹ raised to that, which understates the entropy of what is loosely bound.", "°C": [200, 300, 400], "forward": {"rev-vdW-DF2_zero_point_change_to_the_top_eV": -0.09, "rev-vdW-DF2_prefactor_over_the_top_at_300_°C_per_s": "2.1e+12", "log10_rate_constant_per_s": {"rev-vdW-DF2": [-4.7, -1.7, 0.4], "r²SCAN+rVV10": [-5.1, -2.0, 0.1], "optB88-vdW": [-5.4, -2.3, -0.1], "RPBE": [-8.8, -5.1, -2.5], "range": [4.1, 3.4, 2.9], "range_without_RPBE": [0.7, 0.6, 0.5]}}, "backward": {"rev-vdW-DF2_zero_point_change_to_the_top_eV": -0.02, "rev-vdW-DF2_prefactor_over_the_top_at_300_°C_per_s": "1.9e+12", "log10_rate_constant_per_s": {"rev-vdW-DF2": [7.6, 8.4, 9.0], "r²SCAN+rVV10": [7.1, 8.0, 8.6], "optB88-vdW": [6.7, 7.6, 8.3], "RPBE": [5.5, 6.7, 7.5], "range": [2.1, 1.7, 1.5], "range_without_RPBE": [0.9, 0.8, 0.7]}}}, "in_rev-vdW-DF2": {"apart": {"CCHCHCC*": "C to 2 Al; C to 1 Al; C to 2 Al and 2 Cu", "CHCHC*": "C to 2 Al and 2 Cu; C to 1 Al", "C2*": "C to 1 Al and 1 Cu (×2)"}, "along_the_path": {"before": {"eV_against_the_top_on_the_structures_mesh": -0.74, "parting_C2–C3_Å": 1.46, "bonded": "C to 2 Al and 1 Cu; C to 1 Al and 1 Cu; C to 1 Al; C to 2 Al and 2 Cu"}, "top": {"eV_against_the_top_on_the_structures_mesh": 0.0, "parting_C2–C3_Å": 2.19, "bonded": "C to 2 Al and 1 Cu; C to 2 Al and 2 Cu (×2); C to 1 Al"}, "after": {"eV_against_the_top_on_the_structures_mesh": -0.16, "parting_C2–C3_Å": 2.91, "bonded": "C to 2 Al; C to 2 Al and 2 Cu (×2); C to 1 Al"}}, "at_the_top": {"bonds_to_the_slab_Å": {"C1–Al(s)": [2.02, 2.03], "C1–Cu(s)": [2.35], "C2–Cu(s)": [1.94, 2.32], "C2–Al(s)": [2.23, 2.42], "C3–Al(s)": [1.96], "C7–Cu(s)": [1.96, 2.07], "C7–Al(s)": [2.1, 2.12]}, "own_bonds_Å": {"C1–C2": 1.34, "C3–H4": 1.09, "C3–C5": 1.38, "C5–H6": 1.1, "C5–C7": 1.44}, "bader_charge_e": -3.8, "bader_charges_e": {"C1": -1.17, "C2": -0.66, "C3": -0.61, "H4": 0.03, "C5": -0.04, "H6": 0.02, "C7": -1.38}, "work_function_eV": {"clean": 4.09, "with_it": 4.19}, "d_band_centre_of_the_bonded_atoms_when_clean_eV": -3.64, "largest_move_of_a_slab_atom_Å": 0.37, "wavenumbers_cm-1": "247i 193 251 288 306 332 355 413 476 480 567 673 727 895 1013 1138 1245 1349 1408 2943 3044", "structure_Å": "C1 0.00 0.00 0.89; C2 1.23 0.51 0.95; C3 2.59 -0.93 1.89; H4 2.86 -0.40 2.82; C5 2.01 -2.18 1.96; H6 1.88 -2.68 2.93; C7 1.48 -2.84 0.79; Cu(s) 0.86 0.10 -1.30; Al(s) -0.66 1.75 0.10; Al(s) -0.38 -1.92 0.37; Al(s) 3.13 -0.32 0.11; Cu(s) 2.02 2.04 0.05; Cu(s) 1.79 -2.28 -1.18; Cu(s) 0.52 -4.43 0.17; Al(s) 3.02 -4.08 0.06"}}, "run_times": ["a search for a fragment's poses with the learned potential PET-MAD (122 atoms): 786 s on 16 vCPUs (Intel Xeon).", "a search for a step's saddles with the learned potential PET-MAD (122 atoms): 878 s on 16 vCPUs (AMD EPYC).", "rev-vdW-DF2 search for a saddle and its ends in our DFT code, with the learned potential PET-MAD choosing the steps, 2 runs (122 atoms): 624 to 704 s each on 16 vCPUs (AMD EPYC, Intel Xeon).", "rev-vdW-DF2 relaxation of a slab in our DFT code (115 atoms): 109 s on 16 vCPUs (Intel Xeon).", "rev-vdW-DF2 single point on a slab in our DFT code, with a search for lower electronic states, 3 runs (115 to 122 atoms): 61 to 696 s each on 16 vCPUs (AMD EPYC, Intel Xeon).", "r²SCAN+rVV10 single point on a slab in our DFT code, with a search for lower electronic states, 2 runs (115 to 122 atoms): 171 to 306 s each on 16 vCPUs (AMD EPYC, Intel Xeon).", "optB88-vdW single point on a slab in our DFT code, with a search for lower electronic states, 2 runs (115 to 122 atoms): 246 to 266 s each on 16 vCPUs (Intel Xeon).", "RPBE single point on a slab in our DFT code, with a search for lower electronic states, 2 runs (115 to 122 atoms): 43 to 56 s each on 16 vCPUs (AMD EPYC).", "searches for saddles and their ends with a learned potential, and not DFT (122 atoms): 32 s on one shared H100.", "rev-vdW-DF2 force constants of an adsorbate by finite differences in our DFT code, 2 runs (122 atoms): 380 to 951 s each on 16 vCPUs (AMD EPYC, Intel Xeon)."]}